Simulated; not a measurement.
{"series": "Core levels after a step on α-cristobalite SiO₂(101) with 4.9 single silanols per nm²: first HfL₄ binds at O–H and loses L as HL; and in this step NH₃ replaces the grafted group's L with NH₂, releasing HL", "what_changes": "the ligand L", "about": "These values are gathered from the members' own records, and the series may have further members that aren't given here. A pair of members is compared in the methods that have both. The methods disagree on it if two put it in opposite orders, each by more than any stated margin, and it's otherwise too close to tell if one is within that margin. Signs are counted likewise. A percentage is null where the mean size is within the margin. Agreement between methods doesn't show that they're right.", "quantities": [{"quantity": "Hf 4f7/2 binding energy from the clean face's vacuum level, in eV", "methods_and_checks": ["Plane-wave PAW DFT in VASP 6.6.1, as the difference of total energies with and without a core hole, corrected on a surface for the hole's periodic images. Each functional takes the same structure, which r²SCAN+rVV10 in our DFT code relaxed, mostly from a learned potential's proposal. Each element's binding energies are tied to one measured line, so the functionals' agreement on their size shows little, and it's their changes between members that test them. The runs have a frozen core, and on our test molecules r²SCAN's 2p shifts of Al, Si, P and S were on average 6 to 7% larger than all-electron PySCF's, by up to 0.6 eV, and some metals' were off by as large a share or more. A small shift whose initial- and final-state parts nearly cancel can be off by a larger one. A member with unlike atoms of an element gives the sort that its note names. Unless the quantity names an element, that atom can be of another element from one member to the next, as the one that binds comes first. Outside metals each face has its own zero, its vacuum level, so a change of binding energy between faces includes that of their potentials, and spectra wouldn't show it as it stands. Members can differ in their site and coverage, and their own records have the known errors."], "members": [{"member": "Br", "note": "4f7/2 of Hf in Br2H2HfN, bonded to N and 2 Br, and to 2 O of the surface; its sort is unchecked against measurements", "r²SCAN": 22.89, "HSE06": 22.9, "PBEsol": 22.51}, {"member": "Cl", "note": "4f7/2 of Hf in Cl2H2HfN, bonded to N and 2 Cl, and to 2 O of the surface; its sort is unchecked against measurements", "r²SCAN": 22.98, "HSE06": 22.98, "PBEsol": 22.6}, {"member": "I", "note": "4f7/2 of Hf in H2HfI2N, bonded to N and 2 I, and to 2 O of the surface; its sort is unchecked against measurements", "r²SCAN": 22.71, "HSE06": 22.74, "PBEsol": 22.35}, {"member": "NEtMe", "note": "4f7/2 of Hf in C6H18HfN3, bonded to 3 N, and to 2 O of the surface; its own record has a doubt; its sort is unchecked against measurements", "r²SCAN": 21.04, "HSE06": 21.04, "PBEsol": 20.73}, {"member": "NEt₂", "note": "4f7/2 of Hf in C8H22HfN3, bonded to 3 N, and to 2 O of the surface; its sort is unchecked against measurements", "r²SCAN": 20.99, "HSE06": 20.99, "PBEsol": 20.68}], "agreement": {"margin": 0.1, "all methods": {"on_each_member's_sign": {"agree": 5, "disagree": 0}, "on_each_pair's_order": {"agree": 8, "disagree": 0, "too_close_to_tell": 2}}, "HSE06 against r²SCAN": {"on_each_member's_sign": {"agree": 5, "disagree": 0}, "on_each_pair's_order": {"agree": 8, "disagree": 0, "too_close_to_tell": 2}, "mean_difference": 0.008, "mean_absolute_difference_as_percent_of_the_mean_size": 0.0, "mean_absolute_difference_in_changes_between_members_as_percent_of_their_mean_size": 1.2}, "PBEsol against r²SCAN": {"on_each_member's_sign": {"agree": 5, "disagree": 0}, "on_each_pair's_order": {"agree": 8, "disagree": 0, "too_close_to_tell": 2}, "mean_difference": -0.348, "mean_absolute_difference_as_percent_of_the_mean_size": 1.6, "mean_absolute_difference_in_changes_between_members_as_percent_of_their_mean_size": 3.6}}}, {"quantity": "N 1s binding energy from the clean face's vacuum level, in eV", "methods_and_checks": ["Plane-wave PAW DFT in VASP 6.6.1, as the difference of total energies with and without a core hole, corrected on a surface for the hole's periodic images. Each functional takes the same structure, which r²SCAN+rVV10 in our DFT code relaxed, mostly from a learned potential's proposal. Each element's binding energies are tied to one measured line, so the functionals' agreement on their size shows little, and it's their changes between members that test them. The runs have a frozen core, and on our test molecules r²SCAN's 2p shifts of Al, Si, P and S were on average 6 to 7% larger than all-electron PySCF's, by up to 0.6 eV, and some metals' were off by as large a share or more. A small shift whose initial- and final-state parts nearly cancel can be off by a larger one. A member with unlike atoms of an element gives the sort that its note names. Unless the quantity names an element, that atom can be of another element from one member to the next, as the one that binds comes first. Outside metals each face has its own zero, its vacuum level, so a change of binding energy between faces includes that of their potentials, and spectra wouldn't show it as it stands. Members can differ in their site and coverage, and their own records have the known errors."], "members": [{"member": "Br", "note": "1s of N in Br2H2HfN, bonded to 2 H and Hf; its sort is unchecked against measurements", "r²SCAN": 403.89, "HSE06": 403.93, "PBEsol": 403.92}, {"member": "Cl", "note": "1s of N in Cl2H2HfN, bonded to 2 H and Hf; its sort is unchecked against measurements", "r²SCAN": 403.9, "HSE06": 403.94, "PBEsol": 403.94}, {"member": "I", "note": "1s of N in H2HfI2N, bonded to 2 H and Hf; its sort is unchecked against measurements", "r²SCAN": 403.84, "HSE06": 403.89, "PBEsol": 403.88}, {"member": "NEtMe", "note": "1s of N in C6H18HfN3, bonded to 2 H and Hf; its own record has a doubt; its sort is unchecked against measurements", "r²SCAN": 403.44, "HSE06": 403.47, "PBEsol": 403.48}, {"member": "NEt₂", "note": "1s of N in C8H22HfN3, bonded to 2 H and Hf; its sort is unchecked against measurements", "r²SCAN": 403.38, "HSE06": 403.41, "PBEsol": 403.42}], "agreement": {"margin": 0.1, "all methods": {"on_each_member's_sign": {"agree": 5, "disagree": 0}, "on_each_pair's_order": {"agree": 6, "disagree": 0, "too_close_to_tell": 4}}, "HSE06 against r²SCAN": {"on_each_member's_sign": {"agree": 5, "disagree": 0}, "on_each_pair's_order": {"agree": 6, "disagree": 0, "too_close_to_tell": 4}, "mean_difference": 0.038, "mean_absolute_difference_as_percent_of_the_mean_size": 0.0, "mean_absolute_difference_in_changes_between_members_as_percent_of_their_mean_size": 3.4}, "PBEsol against r²SCAN": {"on_each_member's_sign": {"agree": 5, "disagree": 0}, "on_each_pair's_order": {"agree": 6, "disagree": 0, "too_close_to_tell": 4}, "mean_difference": 0.038, "mean_absolute_difference_as_percent_of_the_mean_size": 0.0, "mean_absolute_difference_in_changes_between_members_as_percent_of_their_mean_size": 1.3}}}, {"quantity": "shift from the substrate's own line, of a surface atom that the species has changed, in eV", "methods_and_checks": ["Plane-wave PAW DFT in VASP 6.6.1, as the difference of total energies with and without a core hole, corrected on a surface for the hole's periodic images. Each functional takes the same structure, which r²SCAN+rVV10 in our DFT code relaxed, mostly from a learned potential's proposal. Each element's binding energies are tied to one measured line, so the functionals' agreement on their size shows little, and it's their changes between members that test them. The runs have a frozen core, and on our test molecules r²SCAN's 2p shifts of Al, Si, P and S were on average 6 to 7% larger than all-electron PySCF's, by up to 0.6 eV, and some metals' were off by as large a share or more. A small shift whose initial- and final-state parts nearly cancel can be off by a larger one. A member with unlike atoms of an element gives the sort that its note names. Unless the quantity names an element, that atom can be of another element from one member to the next, as the one that binds comes first. Outside metals each face has its own zero, its vacuum level, so a change of binding energy between faces includes that of their potentials, and spectra wouldn't show it as it stands. Members can differ in their site and coverage, and their own records have the known errors."], "members": [{"member": "Br", "note": "1s of surface O bonded to Si, and to Hf of the species; its sort is unchecked against measurements", "r²SCAN": -0.83, "HSE06": -0.82, "PBEsol": -0.77}, {"member": "Cl", "note": "1s of surface O bonded to Si, and to Hf of the species; its sort is unchecked against measurements", "r²SCAN": -0.8, "HSE06": -0.8, "PBEsol": -0.75}, {"member": "I", "note": "1s of surface O bonded to Si, and to Hf of the species; its sort is unchecked against measurements", "r²SCAN": -0.89, "HSE06": -0.88, "PBEsol": -0.83}, {"member": "NEtMe", "note": "1s of surface O bonded to Si, and to Hf of the species; its own record has a doubt; its sort is unchecked against measurements", "r²SCAN": -1.6, "HSE06": -1.6, "PBEsol": -1.54}, {"member": "NEt₂", "note": "1s of surface O bonded to Si, and to Hf of the species; its sort is unchecked against measurements", "r²SCAN": -1.61, "HSE06": -1.6, "PBEsol": -1.54}], "agreement": {"margin": 0.1, "all methods": {"on_each_member's_sign": {"agree": 5, "disagree": 0}, "on_each_pair's_order": {"agree": 6, "disagree": 0, "too_close_to_tell": 4}}, "HSE06 against r²SCAN": {"on_each_member's_sign": {"agree": 5, "disagree": 0}, "on_each_pair's_order": {"agree": 6, "disagree": 0, "too_close_to_tell": 4}, "mean_difference": 0.006, "mean_absolute_difference_as_percent_of_the_mean_size": 0.5, "mean_absolute_difference_in_changes_between_members_as_percent_of_their_mean_size": 1.3}, "PBEsol against r²SCAN": {"on_each_member's_sign": {"agree": 5, "disagree": 0}, "on_each_pair's_order": {"agree": 6, "disagree": 0, "too_close_to_tell": 4}, "mean_difference": 0.06, "mean_absolute_difference_as_percent_of_the_mean_size": 5.2, "mean_absolute_difference_in_changes_between_members_as_percent_of_their_mean_size": 1.7}}}, {"quantity": "C 1s binding energy from the clean face's vacuum level, in eV", "methods_and_checks": ["Plane-wave PAW DFT in VASP 6.6.1, as the difference of total energies with and without a core hole, corrected on a surface for the hole's periodic images. Each functional takes the same structure, which r²SCAN+rVV10 in our DFT code relaxed, mostly from a learned potential's proposal. Each element's binding energies are tied to one measured line, so the functionals' agreement on their size shows little, and it's their changes between members that test them. The runs have a frozen core, and on our test molecules r²SCAN's 2p shifts of Al, Si, P and S were on average 6 to 7% larger than all-electron PySCF's, by up to 0.6 eV, and some metals' were off by as large a share or more. A small shift whose initial- and final-state parts nearly cancel can be off by a larger one. A member with unlike atoms of an element gives the sort that its note names. Unless the quantity names an element, that atom can be of another element from one member to the next, as the one that binds comes first. Outside metals each face has its own zero, its vacuum level, so a change of binding energy between faces includes that of their potentials, and spectra wouldn't show it as it stands. Members can differ in their site and coverage, and their own records have the known errors."], "members": [{"member": "NEtMe", "note": "1s of C in C6H18HfN3, bonded to 2 H, N and C; its own record has a doubt; its sort is unchecked against measurements", "r²SCAN": 290.65, "HSE06": 290.69, "PBEsol": 290.66}, {"member": "NEt₂", "note": "1s of C in C8H22HfN3, bonded to 2 H, N and C; its sort is unchecked against measurements", "r²SCAN": 290.75, "HSE06": 290.78, "PBEsol": 290.77}], "agreement": {"margin": 0.1, "all methods": {"on_each_member's_sign": {"agree": 2, "disagree": 0}, "on_each_pair's_order": {"agree": 0, "disagree": 0, "too_close_to_tell": 1}}, "HSE06 against r²SCAN": {"on_each_member's_sign": {"agree": 2, "disagree": 0}, "on_each_pair's_order": {"agree": 0, "disagree": 0, "too_close_to_tell": 1}, "mean_difference": 0.035, "mean_absolute_difference_as_percent_of_the_mean_size": 0.0, "mean_absolute_difference_in_changes_between_members_as_percent_of_their_mean_size": 10.0}, "PBEsol against r²SCAN": {"on_each_member's_sign": {"agree": 2, "disagree": 0}, "on_each_pair's_order": {"agree": 0, "disagree": 0, "too_close_to_tell": 1}, "mean_difference": 0.015, "mean_absolute_difference_as_percent_of_the_mean_size": 0.0, "mean_absolute_difference_in_changes_between_members_as_percent_of_their_mean_size": 10.0}}}]}